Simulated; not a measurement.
{"formula": "Ba2CdWO6", "space_group": "Fm-3m", "property": "orbital make-up of the electronic states", "method": {"name": "r²SCAN, with Löwdin's projections of the states", "program": "our DFT code", "known_error": "In our tests on 61 crystals, our DFT code and VASP agreed within 0.05 eV on a centre and 1 point on a share nine times in ten, but another choice of orbitals often changes a share by 10 to 60% of itself, and typically moves a centre by 0.1 eV, or by 0.3 for an early metal's d and 0.7 for a metal's p."}, "notes": ["Our DFT code projects the states on free atoms' orbitals, made orthogonal by Löwdin's method, and our own script averages over energy, so counts and shares are approximate.", "A shell's centre is the mean energy of the middle 80% of its filled states, over all its element's atoms, and its marks are the means around their 10% and 90% points. Its count includes its share of the bonds, so a formally empty shell has one too.", "What a shell has below the lowest energy that is counted, as in the 2s bands of N, O and F, is left out, so its count can be short.", "In our tests against measurement (in arXiv:1505.05245 and arXiv:2007.11150), r²SCAN put the d states of Zn and Cd 1.6 to 3.2 eV too high.", "Energies are from the valence-band top, and states are counted down to −12 eV, or −17 for Ba 5p and Cd 4d. A shell may have gaps between its marks, so its centre is a mean and needn't be a level. Weight in a distant band can pull a mark far out, and the centre too.", "The shares of the highest filled and the lowest empty state are means over any states that are degenerate with them. Those within 0.3 eV can differ, since a flatter band nearby can outweigh that state.", "The rest of the states lies in shells that aren't named, such as most elements' outer s, or in no orbital, as between the atoms. Most metals' empty p shells aren't projected on, so their neighbours' counts and shares take in part of that weight.", "The empty d shell of Ba is projected on for the shares, and not for the counts.", "The d shell of Ba is wide enough to take in part of the neighbours' states, so its weight in the filled states can be too high.", "These states are calculated without spin–orbit coupling, which would split Ba 5p and W 5d.", "The remaining notes are on the crystal's structure and ground state.", "In a wide-gap oxide of Ti, V, Nb, Ta, Mo or W, the gap in r²SCAN is typically 0 to 15% below the measured edge of absorption, by our tests.", "With spin–orbit coupling a gap in r²SCAN is usually too narrow, so it needn't be nearer the real one than the gap without."], "structure": {"cell": {"a": 8.363}, "sites": [["Ba", "8c", 0.25, 0.25, 0.25], ["Cd", "4a", 0, 0, 0], ["W", "4b", 0.5, 0.5, 0.5], ["O", "24e", 0.2704, 0, 0]], "relaxed_in": "r²SCAN", "starting_structure": "a calculated one from the Open Quantum Materials Database"}, "values": {"filled_shells": {"Ba 5p": {"electrons_per_atom": 5.9, "centre_eV": -10.79, "lower_mark_eV": -11.0, "upper_mark_eV": -10.1}, "Cd 4d": {"electrons_per_atom": 9.9, "centre_eV": -6.23, "lower_mark_eV": -6.7, "upper_mark_eV": -4.0}, "W 5d": {"electrons_per_atom": 3.1, "centre_eV": -3.95, "lower_mark_eV": -5.5, "upper_mark_eV": -3.2}, "O 2p": {"electrons_per_atom": 5.1, "centre_eV": -1.94, "lower_mark_eV": -4.8, "upper_mark_eV": -0.4}}, "shares_within_0.3_eV_of_the_valence_band_top_percent": {"O 2p": 92, "Cd 4d": 5, "Ba 5d": 1, "the rest": 2}, "shares_within_0.3_eV_of_the_conduction_band_bottom_percent": {"W 5d": 61, "O 2p": 21, "Ba 5d": 12, "the rest": 5}, "shares_of_the_highest_filled_state_percent": {"O 2p": 88, "Cd 4d": 10, "the rest": 2}, "shares_of_the_lowest_empty_state_percent": {"W 5d": 63, "Ba 5d": 17, "O 2p": 15, "Cd 4d": 1, "the rest": 4}}, "ground_state": {"method": "r²SCAN", "program": "our DFT code", "energy_above_hull_meV_per_atom": 0, "magnetic_order": "none"}, "notes_on_the_results": {"notes": ["The highest energy at which Ba 5p holds most of the states is −10.56 eV, and the next band begins 3.65 eV above that."]}, "run_times": {"this_property": ["Our DFT code, r²SCAN single point with density of states, 2 runs (10 atoms, 5×5×5 k-mesh, 12×12×12 k-mesh for the density of states): 9 to 11 s each on 16 vCPUs (Intel Xeon).", "Of these, the runs added for the analysis of the shells (methods run: r²SCAN) used 2.9 vCPU-minutes.", "Of these, the runs added for the analysis of the band edges (methods run: r²SCAN) used 2.4 vCPU-minutes.", "A calculation may also rest on runs that weren't added for it."]}}